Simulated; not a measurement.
{"formula": "La6SiSe2S3", "space_group": "C2/m", "property": "plasma frequency and Fermi velocity", "method": {"name": "r²SCAN+rVV10", "program": "The DFT code and BoltzTraP2 26.3.1", "known_error": "In our tests on 28 metals, its plasma frequencies missed the measured ones by 13% in the median and were mostly too high, most of all in the magnets Fe and FeSn, at 1.7 and 2.6 times the measured."}, "notes": ["BoltzTraP2 interpolated the bands from 12178 irreducible k-points. The sums over the Fermi surface are at 300 K, without spin–orbit coupling. The plasma frequency is Drude's, unscreened. All electrons are taken to have one mean free path λ, which isn't calculated. Correlations that make electrons heavier are left out."], "values": {"plasma_frequency_eV": 3.15, "rms_fermi_velocity_1e5_m_per_s": 5.01, "resistivity_times_mean_free_path_1e-16_ohm_m2": 26.3, "lowest_plasma_frequency_eV": 2.64, "highest_plasma_frequency_eV": 3.4, "resistivity_times_mean_free_path_along_best_axis_1e-16_ohm_m2": 23.2, "resistivity_times_mean_free_path_along_worst_axis_1e-16_ohm_m2": 34.8}, "structure": {"cell": {"a": 18.486, "b": 4.255, "c": 8.48, "beta": 102.97}, "sites": [["La", "4i", 0.1619, 0, 0.5907], ["La", "4i", 0.1652, 0, 0.0738], ["La", "4i", 0.4983, 0, 0.248], ["Si", "2a", 0, 0, 0], ["Se", "4i", 0.3309, 0, 0.6631], ["S", "2c", 0, 0, 0.5], ["S", "4i", 0.3324, 0, 0.1683]], "relaxed_in": "r²SCAN+rVV10", "starting_structure": "a calculated one from the Alexandria database"}, "ground_state": {"method": "r²SCAN+rVV10", "program": "dft", "energy_above_hull_meV_per_atom": 18, "magnetic_order": "none"}, "notes_on_the_results": {"notes": ["The plasma frequency is 3.40 eV along b, 3.34 at 13° from c and 2.64 at 13° from the normal to the bc plane, with a root mean square of 3.15. On their own k-mesh, these sums have 0.41 states per eV and atom at the Fermi level.", "The resistivity times λ is 23.2 × 10⁻¹⁶ Ω m² along b, 23.6 at 12° from c and 34.8 at 12° from the normal to the bc plane, with a harmonic mean of 26.3."]}, "run_times": {"this_property": ["r²SCAN+rVV10 single point with band energies, 20 runs (12 atoms, 162 k-points): from 17 s (bands at 80 k-points) to 96 s (bands at 1,522 k-points) on 16 vCPUs (AMD EPYC), summing to 19 min.", "BoltzTraP2, band interpolation and Boltzmann transport, 4 runs (12 atoms, 6 bands): from 3 s (80 irreducible k-points) to 11 s (1,453 irreducible k-points) on 4 vCPUs (AMD EPYC), summing to 22 s.", "BoltzTraP2, band interpolation and Boltzmann transport, 2 runs (12 atoms, 6 bands): 47 s (4,483 irreducible k-points) and 7.0 min (12,178 irreducible k-points) on 32 vCPUs (Intel Xeon).", "Together these used 9.1 vCPU-hours."]}}